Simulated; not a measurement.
{"formula": "SrHf4(AsO4)6", "space_group": "R-3", "property": "band gap under pressure", "method": {"name": "r²SCAN, from cells of slightly less and more volume with the shape and atoms relaxed, at 0 K", "program": "dft", "known_error": "In our tests of r²SCAN on nine mostly stiff crystals without moments, the gap's dE/d ln V was on average 1.0 eV from the measured one and its dE/dP 7 meV per GPa, though a soft crystal's error per GPa can be many times that."}, "notes": ["The slopes leave out spin–orbit coupling, which can change them.", "The remaining notes are on the crystal's structure and ground state.", "The gap in r²SCAN is typically 20 to 30% too narrow, by our tests."], "caution": "Some of these results are doubtful; see the notes after them.", "structure": {"cell": {"a": 8.931, "c": 23.975}, "sites": [["Sr", "3a", 0, 0, 0], ["Hf", "6c", 0, 0, 0.1466], ["Hf", "6c", 0, 0, 0.3553], ["As", "18f", 0.0058, 0.2863, 0.748], ["O", "18f", 0.0044, 0.8119, 0.1914], ["O", "18f", 0.0148, 0.182, 0.0866], ["O", "18f", 0.0746, 0.2184, 0.4012], ["O", "18f", 0.0819, 0.2162, 0.6963]], "relaxed_in": "r²SCAN", "starting_structure": "a guess, made by putting other elements into another crystal's structure, and relaxing or resizing it with learned potentials"}, "values": {"gap_slope_with_pressure_meV_per_GPa": null, "gap_slope_with_log_volume_eV": null, "least_direct_gap_slope_with_log_volume_eV": null, "hydrostatic_bulk_modulus_GPa": 47.2}, "ground_state": {"method": "r²SCAN", "program": "dft", "energy_above_hull_meV_per_atom": 0, "band_gap_eV": 5.27, "band_gap_with_spin_orbit_eV": 5.27, "magnetic_order": "none"}, "notes_on_the_results": {"notes": ["With 2% less and more volume (steps of 0.02 in ln V), and the shape and atoms relaxed, the pressure changes by +0.93 and −0.96 GPa, which is a bulk modulus of 47.2 GPa. Each 1% of volume changes a by 0.48% and c by 0.03%.", "The r²SCAN gap changes by +50 meV when squeezed and by −65 meV when stretched. Those make no single slope. The squeezed side alone gives a dE/d ln V of −2.48 eV and the stretched side −3.24, and neither counts as a result.", "The least direct gap changes by +47 meV when squeezed and by −55 meV when stretched. Those make no single slope. The squeezed side alone gives a dE/d ln V of −2.34 eV and the stretched side −2.76, and neither counts as a result."]}, "run_times": {"this_property": ["r²SCAN relaxation in a fixed cell, 5 runs (35 atoms, 98 k-points): from 20 s (4 steps) to 44 s (6 steps) on 16 vCPUs (AMD EPYC), summing to 2.8 min.", "r²SCAN single point with band energies, 3 runs (35 atoms): from 14 s (25 k-points, bands at 30 k-points) to 15 s (16 k-points, bands at 31 k-points) on 16 vCPUs (AMD EPYC), summing to 43 s.", "Together these used 57 vCPU-minutes."]}}